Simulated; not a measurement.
{"subject": "A step of wet etching: the Si–N bond of SiF₃–N(CH₃)SiH₃, attacked in water by HF with H₃O⁺, with 3 further water molecules", "context": "The cluster is a free molecule that stands for one site of SiCN, with no lattice to hold it. The etchant is met in acidified HF. Clusters and etchants are crossed systematically, so this needn't be a workable etch, and one step's rate isn't a film's etch rate.", "cluster_smiles": "C[N:2]([SiH3])[Si:1](F)(F)F", "etchant_smiles": "[FH:3].[OH3+]", "numbered_atoms": "1 is the centre, 2 leaves it, and 3 or an atom like it attacks. Protons on N, O, S and halogens are free to move, so the names are of the starting forms.", "total_charge": 1, "method": {"search": "A learned potential (OrbMol-v2), with a correction for the solvent that we fitted to DFT, searched at random for the complexes, intermediates and saddles, with protons passing directly or by way of the other molecules. It kept only paths on which the named etchant breaks the named bond, though a water may bind the centre too, and which leave the cluster's other bonds whole. So an attack by another of the molecules, on another bond or on a capping group may be faster. Most of that search ran on a quicker network that we taught to copy the potential, which then refined the lowest. All structures are closed shells, so no path by way of radicals, or of the solid's own electrons and holes, was searched.", "structures_and_vibrations": "B3LYP-D4 in PySCF, in a C-PCM continuum of water with SMD's radii (but at least 2 Å for metals), then converged the lowest candidates, followed each saddle downhill to both its ends by relaxations in short steps, and gave the vibrations, by differences of its forces. Its basis is def2-SVP on H to F, and def2-TZVP on heavier atoms without the main groups' f functions, with diffuse functions on N, chalcogens and halogens. Every structure, vibration and energy here is from DFT or beyond. ", "energies": "Final energies are single points by PySCF, in the def2-TZVPD basis with density fitting, in SMD's continuum of water at 25 °C, with SMD18's radii for Br and I and at least 2 Å for each metal. Elements past Kr have def2's scalar-relativistic core potentials, and there is no other relativity, no spin–orbit coupling and no counterpoise correction. The second continuum is C-PCM, with 1.2 times the van der Waals radii (1.32 Å for H, and at least 2.4 Å for metals) and no surface tensions. The values in a vacuum are on the same structures. There most ions with two or more negative charges don't bind their last electrons, which only the basis holds in. CCSD(T) is a composite estimate of its basis limit in a vacuum, with ωB97M-V's solvation energy added: Hartree–Fock in quadruple zeta, MP2's correlation extrapolated from triple and quadruple zeta (both by PySCF), and Psi4's DLPNO-CCSD(T) less its local MP2 in triple zeta, with its normal cut-offs, but for a tight one on pairs and looser ones on triples. The bases are jun-cc-pV(n+d)Z for H, B to F and Al to Cl, cc-pwCVnZ for the d block, and aug-cc-pwCVnZ less its highest diffuse shell for the heavier p block, with core potentials from Cu on. The d block's outer cores and the heavier p block's d shells are correlated, and other cores are frozen. On 14 small reactions of ours, the local approximation was 0.014 eV (0.6% of their mean size) from canonical CCSD(T) on average, and at most 0.04 eV (3%), and bound every complex a little too weakly.", "charges_and_bond_orders": "Charges, Wiberg's bond orders (both in intrinsic atomic orbitals) and frontier levels are ωB97M-V's in SMD. Atoms are numbered by their lines in that point's own structure, and angles are in degrees.", "free_energies": "A free energy adds to each method's energy the zero-point and thermal terms of a rigid rotor and harmonic oscillator, with Grimme's free-rotor entropy for soft modes, at 1 mol/L. Each state is the lowest arrangement that was found for it, with no symmetry number or entropy of conformers, so values are for one bond. Changes of conformer and of hydrogen bonds, the moves of protons away from an intermediate's centre or within the reactants' and products' complexes, and a metal's uptake of water are all taken to be fast.", "barriers_and_rates": "The barrier is the largest rise in free energy along the path, from the separate reactants, their complex, or any intermediate that is reached before that rise's top. B3LYP-D4, with estimated thermal terms, judges which minima off the path are so reached. But where such a minimum seemed deep enough to raise the barrier, and its way in lay within about 30 kJ/mol of that top, ωB97M-V at 25 °C settles it for all methods. Every method's barrier is along the path that is lowest by ωB97M-V, which needn't be its own lowest. Rates are Eyring's, with no tunnelling or recrossing. The continuum is that of pure water at 25 °C at every temperature, which is a rough stand-in for a hot or concentrated bath, and its own entropy is counted in the energy. Bringing molecules together costs a gas's entropy here, so a barrier from the separate reactants probably grows too fast with temperature, by roughly 15 kJ/mol in 100 K, and these rates give no reliable activation energy."}, "known_errors": "These calculations missed their check against measurements, in every method. On 31 measured rates of molecules in water, ωB97M-V's barriers are 13 kJ/mol (17%) off on average, which is over a hundredfold in rate. It orders 49 of 53 clearly different pairs of molecules' rates rightly, but its differences are about as far off as the measured ones are large. Against 19 etch rates of Si, Ge and their compounds, each taken as one site's barrier, it's 27 kJ/mol (30%) off, and orders only 16 of 21 clear pairs rightly, so it doesn't predict selectivities. Its 22 activation energies are 30 kJ/mol (51%) too low on average. No molecule tested an oxidation, fluoride's attack on Si, or any bond of Si or Ge but Si–O, and nothing tested HfO₂, ZrO₂, a low-k film or any III–V compound but AlN. For Si–N bonds, ωB97M-V's barriers are 38 kJ/mol (40%) too low on average against six etch rates of silicon nitride, and they wrongly make it faster than silica in dilute HF. In our own tests, three new searches in place of the one, with an earlier and less thorough way of following them up, moved 102 barriers by 4 kJ/mol (6%) on average, 13 of them by over 10, and by at most 26. Converging and vibrating the structures again in a triple-zeta basis on every atom moved 21 smaller cases' barriers by 1.2 kJ/mol (1.4%) on average, and by at most 4. The forces leave out the grid's response. Adding it, on a finer grid, moved 34 structures' free energies by 0.3 kJ/mol on average (0.4% of a typical barrier), and by at most 3.", "separate_reactants": {"about": "The zero of every level is the cluster alone at 1 mol/L, and the etchant together with its waters at 1 mol/L, each in the continuum. That leaves out the coming together of HF and H₃O⁺ from a dilute bath, whose free energy is +21 kJ/mol by ωB97M-V at 1 mol/L, from three waters round each.", "cluster": {"centre": "Si4", "centre's_charge": 2.08, "centre's_neighbours": [{"atoms": "Si4–N2", "group": "N(C)(Si), which leaves", "length_ang": 1.668, "bond_order": 0.84, "charge": -1.05, "hydrogen_bonds_accepted": 0}, {"atoms": "Si4–F5", "group": "F", "length_ang": 1.59, "bond_order": 0.66, "charge": -0.57, "hydrogen_bonds_accepted": 0, "angle_from_the_leaving_atom": 112}, {"atoms": "Si4–F6", "group": "F", "length_ang": 1.596, "bond_order": 0.65, "charge": -0.57, "hydrogen_bonds_accepted": 0, "angle_from_the_leaving_atom": 114}, {"atoms": "Si4–F7", "group": "F", "length_ang": 1.596, "bond_order": 0.65, "charge": -0.57, "hydrogen_bonds_accepted": 0, "angle_from_the_leaving_atom": 114}], "highest_filled_eV": -10.039, "lowest_empty_eV": 0.793, "imaginary_modes_counted_as_real_per_cm": ["41i"]}, "etchant_with_its_waters": {"molecules": "HF + H₃O⁺ + 3 H₂O", "highest_filled_eV": -12.274, "imaginary_modes_counted_as_real_per_cm": ["30i"]}}, "mechanism": "associative: the centre takes a new group, and the bond breaks afterwards", "lowest_path_found": [{"point": "the reactants' complex", "molecules": "Si₂CH₆NF₃ + HF + H₃O⁺ + 3 H₂O", "free_energy_at_25_C_kJ_per_mol": {"ωB97M-V": 34.7, "PBE0-D3(BJ)": 32.8, "r²SCAN-D4": 32.7, "LC-ωPBE-D3(BJ)": 33.2, "ωB97M-V in C-PCM": 46.1}, "energy_without_thermal_terms_by_ωB97M-V_kJ_per_mol": -22.2, "centre": "Si4", "centre's_charge": 2.06, "centre's_neighbours": [{"atoms": "Si4–N2", "group": "N(C)(Si), which leaves", "length_ang": 1.669, "bond_order": 0.85, "charge": -1.05, "hydrogen_bonds_accepted": 0}, {"atoms": "Si4–F5", "group": "F", "length_ang": 1.597, "bond_order": 0.65, "charge": -0.57, "hydrogen_bonds_accepted": 0, "angle_from_the_leaving_atom": 115}, {"atoms": "Si4–F6", "group": "F", "length_ang": 1.591, "bond_order": 0.66, "charge": -0.56, "hydrogen_bonds_accepted": 0, "angle_from_the_leaving_atom": 113}, {"atoms": "Si4–F7", "group": "F", "length_ang": 1.591, "bond_order": 0.66, "charge": -0.56, "hydrogen_bonds_accepted": 0, "angle_from_the_leaving_atom": 112}], "imaginary_modes_counted_as_real_per_cm": ["27i"]}, {"point": "saddle 1", "what": "Between the two ends of its descents, Si4–F8 forms and H21 moves from O10 to O9.", "unstable_mode_per_cm": "140i", "that_mode_mostly_changes": ["Si4–F8"], "free_energy_at_25_C_kJ_per_mol": {"ωB97M-V": 49.2, "PBE0-D3(BJ)": 56.1, "r²SCAN-D4": 49.3, "LC-ωPBE-D3(BJ)": 53.7, "ωB97M-V in C-PCM": 62.8}, "energy_without_thermal_terms_by_ωB97M-V_kJ_per_mol": -18.4, "centre": "Si4", "centre's_charge": 2.02, "centre's_neighbours": [{"atoms": "Si4–N2", "group": "N(C)(Si), which leaves", "length_ang": 1.685, "bond_order": 0.82, "charge": -1.04, "hydrogen_bonds_accepted": 0}, {"atoms": "Si4–F5", "group": "F", "length_ang": 1.601, "bond_order": 0.64, "charge": -0.57, "hydrogen_bonds_accepted": 0, "angle_from_the_leaving_atom": 119}, {"atoms": "Si4–F6", "group": "F", "length_ang": 1.604, "bond_order": 0.64, "charge": -0.58, "hydrogen_bonds_accepted": 0, "angle_from_the_leaving_atom": 120}, {"atoms": "Si4–F7", "group": "F", "length_ang": 1.624, "bond_order": 0.6, "charge": -0.6, "hydrogen_bonds_accepted": 0, "angle_from_the_leaving_atom": 104}, {"atoms": "Si4–F8", "group": "F", "length_ang": 2.306, "bond_order": 0.16, "charge": -0.57, "hydrogen_bonds_accepted": 2, "angle_from_the_leaving_atom": 82}], "other_changing_bonds": [{"atoms": "O9–H21", "length_ang": 1.421, "bond_order": 0.25}, {"atoms": "O10–H21", "length_ang": 1.068, "bond_order": 0.58}]}, {"point": "intermediate 1", "what": "an adduct", "molecules": "Si₂CH₆NF₄⁻ + 2 H₃O⁺ + 2 H₂O", "free_energy_at_25_C_kJ_per_mol": {"ωB97M-V": 28.3, "PBE0-D3(BJ)": 35.2, "r²SCAN-D4": 28.8, "LC-ωPBE-D3(BJ)": 34.9, "ωB97M-V in C-PCM": 62.6}, "energy_without_thermal_terms_by_ωB97M-V_kJ_per_mol": -54.0, "centre": "Si4", "centre's_charge": 2.0, "centre's_neighbours": [{"atoms": "Si4–N2", "group": "N(C)(Si), which leaves", "length_ang": 1.761, "bond_order": 0.69, "charge": -1.0, "hydrogen_bonds_accepted": 1}, {"atoms": "Si4–F5", "group": "F", "length_ang": 1.63, "bond_order": 0.61, "charge": -0.59, "hydrogen_bonds_accepted": 0, "angle_from_the_leaving_atom": 121}, {"atoms": "Si4–F6", "group": "F", "length_ang": 1.644, "bond_order": 0.59, "charge": -0.59, "hydrogen_bonds_accepted": 1, "angle_from_the_leaving_atom": 121}, {"atoms": "Si4–F7", "group": "F", "length_ang": 1.69, "bond_order": 0.51, "charge": -0.62, "hydrogen_bonds_accepted": 0, "angle_from_the_leaving_atom": 92}, {"atoms": "Si4–F8", "group": "F", "length_ang": 1.726, "bond_order": 0.48, "charge": -0.59, "hydrogen_bonds_accepted": 1, "angle_from_the_leaving_atom": 93}], "imaginary_modes_counted_as_real_per_cm": ["15i"]}, {"point": "saddle 2", "what": "Between the two ends of its descents, H23 moves from O10 to N2.", "unstable_mode_per_cm": "602i", "that_mode_mostly_changes": ["N2–H23", "O10–H23"], "free_energy_at_25_C_kJ_per_mol": {"ωB97M-V": 23.6, "PBE0-D3(BJ)": 28.2, "r²SCAN-D4": 20.4, "LC-ωPBE-D3(BJ)": 28.0, "ωB97M-V in C-PCM": 50.0}, "energy_without_thermal_terms_by_ωB97M-V_kJ_per_mol": -52.6, "note": "By ωB97M-V, with the thermal terms, it lies under a neighbouring minimum, and so is no barrier from that side.", "centre": "Si4", "centre's_charge": 2.02, "centre's_neighbours": [{"atoms": "Si4–N2", "group": "N(C)(Si), which leaves", "length_ang": 1.784, "bond_order": 0.65, "charge": -0.96, "hydrogen_bonds_accepted": 1}, {"atoms": "Si4–F5", "group": "F", "length_ang": 1.627, "bond_order": 0.62, "charge": -0.59, "hydrogen_bonds_accepted": 0, "angle_from_the_leaving_atom": 120}, {"atoms": "Si4–F6", "group": "F", "length_ang": 1.638, "bond_order": 0.6, "charge": -0.59, "hydrogen_bonds_accepted": 0, "angle_from_the_leaving_atom": 119}, {"atoms": "Si4–F7", "group": "F", "length_ang": 1.685, "bond_order": 0.52, "charge": -0.61, "hydrogen_bonds_accepted": 0, "angle_from_the_leaving_atom": 92}, {"atoms": "Si4–F8", "group": "F", "length_ang": 1.717, "bond_order": 0.49, "charge": -0.59, "hydrogen_bonds_accepted": 1, "angle_from_the_leaving_atom": 93}], "other_changing_bonds": [{"atoms": "N2–H23", "length_ang": 1.407, "bond_order": 0.33}, {"atoms": "O10–H23", "length_ang": 1.145, "bond_order": 0.5}]}, {"point": "intermediate 2", "what": "an adduct", "molecules": "Si₂CH₇NF₄ + H₃O⁺ + 3 H₂O", "free_energy_at_25_C_kJ_per_mol": {"ωB97M-V": -32.9, "PBE0-D3(BJ)": -22.5, "r²SCAN-D4": -29.5, "LC-ωPBE-D3(BJ)": -27.7, "ωB97M-V in C-PCM": -27.2}, "energy_without_thermal_terms_by_ωB97M-V_kJ_per_mol": -106.1, "centre": "Si4", "centre's_charge": 2.05, "centre's_neighbours": [{"atoms": "Si4–N2", "group": "NH(C)(Si), which leaves", "length_ang": 1.932, "bond_order": 0.47, "charge": -0.8, "hydrogen_bonds_accepted": 0}, {"atoms": "Si4–F5", "group": "F", "length_ang": 1.631, "bond_order": 0.58, "charge": -0.57, "hydrogen_bonds_accepted": 1, "angle_from_the_leaving_atom": 87}, {"atoms": "Si4–F6", "group": "F", "length_ang": 1.62, "bond_order": 0.61, "charge": -0.58, "hydrogen_bonds_accepted": 0, "angle_from_the_leaving_atom": 88}, {"atoms": "Si4–F7", "group": "F", "length_ang": 1.612, "bond_order": 0.62, "charge": -0.58, "hydrogen_bonds_accepted": 0, "angle_from_the_leaving_atom": 91}, {"atoms": "Si4–F8", "group": "F", "length_ang": 1.669, "bond_order": 0.56, "charge": -0.59, "hydrogen_bonds_accepted": 1, "angle_from_the_leaving_atom": 176}]}, {"point": "held point 1", "what": "No lower saddle was found for this part, in which Si4–N2 breaks. In its place this is the structure relaxed with N2–Si4 held apart, from which DFT falls to the bonded side when it's let go.", "force_left_on_that_bond_eV_per_ang": 0.12, "free_energy_at_25_C_kJ_per_mol": {"ωB97M-V": 4.7, "PBE0-D3(BJ)": 15.7, "r²SCAN-D4": 7.7, "LC-ωPBE-D3(BJ)": 15.4, "ωB97M-V in C-PCM": 12.2}, "energy_without_thermal_terms_by_ωB97M-V_kJ_per_mol": -53.6, "centre": "Si4", "centre's_charge": 2.17, "centre's_neighbours": [{"atoms": "Si4–N2", "group": "NH(C)(Si), which leaves", "length_ang": 3.416, "bond_order": 0, "charge": -0.86, "hydrogen_bonds_accepted": 0}, {"atoms": "Si4–F5", "group": "F", "length_ang": 1.572, "bond_order": 0.68, "charge": -0.55, "hydrogen_bonds_accepted": 0, "angle_from_the_leaving_atom": 72}, {"atoms": "Si4–F6", "group": "F", "length_ang": 1.581, "bond_order": 0.67, "charge": -0.56, "hydrogen_bonds_accepted": 0, "angle_from_the_leaving_atom": 72}, {"atoms": "Si4–F7", "group": "F", "length_ang": 1.577, "bond_order": 0.68, "charge": -0.56, "hydrogen_bonds_accepted": 0, "angle_from_the_leaving_atom": 176}, {"atoms": "Si4–F8", "group": "F", "length_ang": 1.572, "bond_order": 0.67, "charge": -0.55, "hydrogen_bonds_accepted": 0, "angle_from_the_leaving_atom": 69}], "other_imaginary_modes_counted_as_real_per_cm": ["59i"]}, {"point": "the products' complex", "molecules": "SiHOF₄⁻ + SiCH₈N⁺ + H₃O⁺ + 2 H₂O", "free_energy_at_25_C_kJ_per_mol": {"ωB97M-V": -80.6, "PBE0-D3(BJ)": -72.6, "r²SCAN-D4": -78.0, "LC-ωPBE-D3(BJ)": -77.1, "ωB97M-V in C-PCM": -77.2}, "energy_without_thermal_terms_by_ωB97M-V_kJ_per_mol": -156.2, "centre": "Si4", "centre's_charge": 2.06, "centre's_neighbours": [{"atoms": "Si4–N2", "group": "NH₂(C)(Si), which leaves", "length_ang": 3.958, "bond_order": 0, "charge": -0.63, "hydrogen_bonds_accepted": 0}, {"atoms": "Si4–F5", "group": "F", "length_ang": 1.677, "bond_order": 0.54, "charge": -0.64, "hydrogen_bonds_accepted": 0}, {"atoms": "Si4–F6", "group": "F", "length_ang": 1.631, "bond_order": 0.6, "charge": -0.59, "hydrogen_bonds_accepted": 0}, {"atoms": "Si4–F7", "group": "F", "length_ang": 1.718, "bond_order": 0.48, "charge": -0.6, "hydrogen_bonds_accepted": 2}, {"atoms": "Si4–F8", "group": "F", "length_ang": 1.627, "bond_order": 0.61, "charge": -0.6, "hydrogen_bonds_accepted": 0}, {"atoms": "Si4–O12", "group": "OH", "length_ang": 1.67, "bond_order": 0.68, "charge": -0.86, "hydrogen_bonds_accepted": 1}]}], "barrier": {"at_25_C_kJ_per_mol": {"ωB97M-V": 51.6, "PBE0-D3(BJ)": 56.1, "r²SCAN-D4": 50.7, "LC-ωPBE-D3(BJ)": 57.4, "ωB97M-V in C-PCM": 62.8}, "range_over_the_methods_kJ_per_mol": 12.1, "that_range_as_percent_of_ωB97M-V's_barrier": 23, "by_ωB97M-V_it_runs": "from intermediate 3, a side well that is reached more easily than that top, to held point 1", "its_parts_by_ωB97M-V_kJ_per_mol": {"energy_in_a_vacuum": 27.4, "the_continuum": 49.9, "zero_point_energy": -14.1, "thermal_enthalpy": 8.3, "minus_T_times_entropy": -19.9}, "the_same_rise_by_the_structures'_B3LYP-D4_kJ_per_mol": 53.3}, "rates": [{"celsius": 25, "barrier_by_ωB97M-V_kJ_per_mol": 51.6, "log10_of_the_rate_per_second_with_1_mol_per_L_of_etchant_with_its_parts_together": {"ωB97M-V": 3.8, "PBE0-D3(BJ)": 3.0, "r²SCAN-D4": 3.9, "LC-ωPBE-D3(BJ)": 2.7, "ωB97M-V in C-PCM": 1.8}}, {"celsius": 80, "barrier_by_ωB97M-V_kJ_per_mol": 59.8, "log10_of_the_rate_per_second_with_1_mol_per_L_of_etchant_with_its_parts_together": {"ωB97M-V": 4.0, "PBE0-D3(BJ)": 3.0, "r²SCAN-D4": 4.0, "LC-ωPBE-D3(BJ)": 3.3, "ωB97M-V in C-PCM": 2.0}}], "another_path": {"mechanism": "associative: the centre takes a new group, and the bond breaks afterwards", "points": ["the reactants' complex", "saddle 1", "intermediate 1", "saddle 2", "intermediate 2", {"point": "saddle 3", "what": "Between the two ends of its descents, Si4–O12 forms and H26 moves from O9 to O10.", "unstable_mode_per_cm": "69i", "that_mode_mostly_changes": ["Si4–O12"], "free_energy_at_25_C_kJ_per_mol": {"ωB97M-V": -17.2, "PBE0-D3(BJ)": -4.4, "r²SCAN-D4": -14.9, "LC-ωPBE-D3(BJ)": -10.3, "ωB97M-V in C-PCM": -13.6}, "energy_without_thermal_terms_by_ωB97M-V_kJ_per_mol": -90.0, "centre": "Si4", "centre's_charge": 2.03, "centre's_neighbours": [{"atoms": "Si4–N2", "group": "NH(C)(Si), which leaves", "length_ang": 1.936, "bond_order": 0.48, "charge": -0.79, "hydrogen_bonds_accepted": 0}, {"atoms": "Si4–F5", "group": "F", "length_ang": 1.675, "bond_order": 0.55, "charge": -0.59, "hydrogen_bonds_accepted": 1, "angle_from_the_leaving_atom": 172}, {"atoms": "Si4–F6", "group": "F", "length_ang": 1.622, "bond_order": 0.59, "charge": -0.59, "hydrogen_bonds_accepted": 0, "angle_from_the_leaving_atom": 92}, {"atoms": "Si4–F7", "group": "F", "length_ang": 1.632, "bond_order": 0.59, "charge": -0.59, "hydrogen_bonds_accepted": 0, "angle_from_the_leaving_atom": 86}, {"atoms": "Si4–F8", "group": "F", "length_ang": 1.622, "bond_order": 0.61, "charge": -0.59, "hydrogen_bonds_accepted": 0, "angle_from_the_leaving_atom": 90}, {"atoms": "Si4–O12", "group": "OH₂", "length_ang": 2.909, "bond_order": 0.06, "charge": -0.69, "hydrogen_bonds_accepted": 1, "angle_from_the_leaving_atom": 85}], "other_changing_bonds": [{"atoms": "O9–H26", "length_ang": 1.05, "bond_order": 0.61}, {"atoms": "O10–H26", "length_ang": 1.47, "bond_order": 0.22}], "other_imaginary_modes_counted_as_real_per_cm": ["27i"]}, {"point": "intermediate 3", "what": "an adduct", "molecules": "Si₂CH₉NOF₄ + H₃O⁺ + 2 H₂O", "free_energy_at_25_C_kJ_per_mol": {"ωB97M-V": -46.9, "PBE0-D3(BJ)": -29.7, "r²SCAN-D4": -42.9, "LC-ωPBE-D3(BJ)": -42.0, "ωB97M-V in C-PCM": -36.3}, "energy_without_thermal_terms_by_ωB97M-V_kJ_per_mol": -130.9, "centre": "Si4", "centre's_charge": 1.96, "centre's_neighbours": [{"atoms": "Si4–N2", "group": "NH(C)(Si), which leaves", "length_ang": 1.938, "bond_order": 0.46, "charge": -0.78, "hydrogen_bonds_accepted": 0}, {"atoms": "Si4–F5", "group": "F", "length_ang": 1.711, "bond_order": 0.48, "charge": -0.6, "hydrogen_bonds_accepted": 1, "angle_from_the_leaving_atom": 88}, {"atoms": "Si4–F6", "group": "F", "length_ang": 1.671, "bond_order": 0.54, "charge": -0.63, "hydrogen_bonds_accepted": 0, "angle_from_the_leaving_atom": 93}, {"atoms": "Si4–F7", "group": "F", "length_ang": 1.67, "bond_order": 0.54, "charge": -0.63, "hydrogen_bonds_accepted": 0, "angle_from_the_leaving_atom": 92}, {"atoms": "Si4–F8", "group": "F", "length_ang": 1.681, "bond_order": 0.51, "charge": -0.62, "hydrogen_bonds_accepted": 0, "angle_from_the_leaving_atom": 92}, {"atoms": "Si4–O12", "group": "OH₂", "length_ang": 1.869, "bond_order": 0.42, "charge": -0.67, "hydrogen_bonds_accepted": 0, "angle_from_the_leaving_atom": 176}]}, {"point": "held point 2", "what": "No lower saddle was found for this part, in which Si4–N2 breaks. In its place this is the structure relaxed with N2–Si4 held apart, from which DFT falls to the bonded side when it's let go.", "force_left_on_that_bond_eV_per_ang": 0.15, "free_energy_at_25_C_kJ_per_mol": {"ωB97M-V": 7.4, "PBE0-D3(BJ)": 18.6, "r²SCAN-D4": 10.6, "LC-ωPBE-D3(BJ)": 13.7, "ωB97M-V in C-PCM": 31.7}, "energy_without_thermal_terms_by_ωB97M-V_kJ_per_mol": -65.2, "centre": "Si4", "centre's_charge": 2.08, "centre's_neighbours": [{"atoms": "Si4–N2", "group": "NH(C)(Si), which leaves", "length_ang": 3.415, "bond_order": 0, "charge": -0.86, "hydrogen_bonds_accepted": 0}, {"atoms": "Si4–F5", "group": "F", "length_ang": 1.634, "bond_order": 0.61, "charge": -0.6, "hydrogen_bonds_accepted": 0, "angle_from_the_leaving_atom": 72}, {"atoms": "Si4–F6", "group": "F", "length_ang": 1.657, "bond_order": 0.56, "charge": -0.62, "hydrogen_bonds_accepted": 0, "angle_from_the_leaving_atom": 84}, {"atoms": "Si4–F7", "group": "F", "length_ang": 1.658, "bond_order": 0.56, "charge": -0.63, "hydrogen_bonds_accepted": 0, "angle_from_the_leaving_atom": 82}, {"atoms": "Si4–F8", "group": "F", "length_ang": 1.617, "bond_order": 0.61, "charge": -0.6, "hydrogen_bonds_accepted": 0, "angle_from_the_leaving_atom": 179}, {"atoms": "Si4–O9", "group": "OH₂", "length_ang": 1.753, "bond_order": 0.52, "charge": -0.69, "hydrogen_bonds_accepted": 0, "angle_from_the_leaving_atom": 71}]}, "the products' complex"], "barrier_at_25_C_kJ_per_mol": {"ωB97M-V": 54.2, "PBE0-D3(BJ)": 56.1, "r²SCAN-D4": 53.5, "LC-ωPBE-D3(BJ)": 55.7, "ωB97M-V in C-PCM": 68.0}}, "net_reaction": {"about": "That bond's reaction with the neutral reagent, between separate molecules in the continuum with no explicit water, each at 1 mol/L but for water, which is pure. Against eight measured equilibria, ωB97M-V's net reactions are 28 kJ/mol (109%) too favourable for the four in which HF replaces a borate's OH, and 6 (47%) off on average for the rest. Against the NBS tables (Wagman et al., J. Phys. Chem. Ref. Data 11, Suppl. 2, 1982), ωB97M-V in SMD hydrates a lone HF 14 kJ/mol (43%) too weakly, and a water 4 kJ/mol (16%) too strongly, which by itself makes the side with HF too high.", "smiles": "CN([SiH3])[Si](F)(F)F + F >> CN[SiH3] + F[Si](F)(F)F", "free_energy_at_25_C_kJ_per_mol": {"ωB97M-V": -46.4, "PBE0-D3(BJ)": -44.9, "r²SCAN-D4": -53.7, "LC-ωPBE-D3(BJ)": -40.8, "CCSD(T)": -49.1, "ωB97M-V in C-PCM": -47.5}, "energy_without_thermal_terms_by_ωB97M-V_kJ_per_mol": -39.8}, "other_saddles_or_held_points": {"about": "These are the structures' own B3LYP-D4 energies, with no thermal terms, above the reactants' complex. None is on the paths above.", "list": [{"between": ["the reactants' complex", "intermediate 2"], "is_a_saddle": true, "energy_kJ_per_mol": 27.3, "changing_bonds_ang": ["Si–F 2.32", "F–H 1.11", "O–H 1.09", "O–H 1.25", "O–H 1.38"]}]}, "starts_in_the_search": 8389, "doubts": ["Some of these results are doubtful; see the notes after them."], "series": ["SiF₃ bound to N, in which what changes is the group that leaves", "SiF₃–N(CH₃)SiH₃ with each etchant"], "structures_ang": {"the separate cluster": ["C -1.353 0.656 0.181", "N -0.019 0.011 0.010", "Si -0.064 -1.635 -0.594", "Si 1.324 0.924 0.390", "F 2.676 0.118 0.168", "F 1.345 1.439 1.900", "F 1.455 2.268 -0.460", "H -1.980 0.064 0.866", "H -1.257 1.666 0.606", "H -1.867 0.746 -0.789", "H -0.738 -1.652 -1.915", "H -0.845 -2.475 0.345", "H 1.324 -2.130 -0.708"], "the reactants' complex": ["C 2.482 0.995 -0.410", "N 1.484 0.238 -1.220", "Si 0.818 1.130 -2.578", "Si 1.255 -1.383 -0.891", "F 2.396 -2.358 -1.437", "F 1.209 -1.695 0.669", "F -0.094 -1.934 -1.531", "F -0.938 -1.347 3.161", "O -2.089 -2.227 1.291", "O -2.457 -0.240 -0.495", "O -1.038 1.758 0.668", "O 0.246 0.813 2.519", "H 2.046 1.947 -0.072", "H 2.779 0.428 0.484", "H 3.389 1.206 -0.998", "H 1.904 1.482 -3.527", "H 0.204 2.381 -2.079", "H -0.185 0.271 -3.242", "H -0.183 -0.061 2.787", "H -2.221 -1.520 0.601", "H -1.447 -1.754 2.304", "H -1.573 -2.931 0.865", "H -3.396 -0.010 -0.586", "H -2.169 -0.491 -1.389", "H -1.683 2.400 1.006", "H -1.564 1.050 0.209", "H -0.330 1.237 1.673", "H 1.152 0.616 2.220"], "saddle 1": ["C -3.323 0.142 -1.015", "N -1.877 -0.200 -1.109", "Si -1.241 -1.146 0.219", "Si -1.039 0.253 -2.499", "F -0.008 -0.784 -3.150", "F -0.524 1.762 -2.680", "F -2.173 0.266 -3.661", "F 0.739 0.330 -1.032", "O 2.661 -1.282 1.893", "O 2.656 -1.166 -0.592", "O 0.869 2.206 0.503", "O 1.530 1.112 2.730", "H -3.961 -0.693 -1.346", "H -3.586 0.390 0.025", "H -3.562 1.024 -1.625", "H -0.199 -2.092 -0.233", "H -0.729 -0.317 1.336", "H -2.393 -1.928 0.738", "H 0.792 1.410 -0.180", "H 2.246 -0.453 2.235", "H 2.658 -1.253 0.473", "H 2.102 -2.007 2.216", "H 1.856 -0.566 -0.838", "H 2.494 -2.049 -0.970", "H -0.004 2.634 0.576", "H 1.107 1.811 1.421", "H 0.762 0.954 3.305", "H 2.146 1.644 3.261"], "intermediate 1": ["C 0.144 -1.731 -1.039", "N -0.576 -1.347 0.215", "Si -0.455 -2.569 1.502", "Si -2.093 -0.463 0.082", "F -3.365 -1.086 -0.724", "F -2.252 1.032 0.747", "F -2.665 -1.128 1.526", "F -1.618 0.323 -1.379", "O 0.156 2.210 -1.461", "O 1.306 0.402 1.023", "O 2.431 0.932 -1.309", "O 0.012 2.686 1.099", "H 1.089 -2.230 -0.784", "H 0.381 -0.844 -1.637", "H -0.454 -2.419 -1.657", "H -0.519 -1.942 2.838", "H -1.458 -3.652 1.374", "H 0.892 -3.170 1.336", "H 1.857 0.534 0.190", "H -0.544 1.494 -1.512", "H 0.105 2.558 -0.509", "H 1.056 1.745 -1.528", "H 0.536 -0.245 0.760", "H 0.877 1.298 1.205", "H 3.252 1.450 -1.361", "H 2.550 0.173 -1.906", "H -0.910 2.489 1.347", "H 0.268 3.499 1.564"], "saddle 2": ["C 0.102 -1.762 -1.034", "N -0.540 -1.293 0.242", "Si -0.439 -2.535 1.537", "Si -2.093 -0.429 0.087", "F -3.316 -1.107 -0.745", "F -2.257 1.056 0.759", "F -2.672 -1.108 1.516", "F -1.605 0.357 -1.360", "O 0.191 2.245 -1.420", "O 1.283 0.321 0.999", "O 2.424 0.912 -1.376", "O 0.059 2.716 1.125", "H 1.046 -2.272 -0.800", "H 0.323 -0.910 -1.684", "H -0.551 -2.463 -1.575", "H -0.548 -1.900 2.864", "H -1.439 -3.608 1.347", "H 0.917 -3.115 1.393", "H 1.840 0.467 0.186", "H -0.520 1.547 -1.490", "H 0.148 2.567 -0.454", "H 1.082 1.759 -1.508", "H 0.419 -0.361 0.680", "H 0.898 1.214 1.213", "H 3.253 1.414 -1.448", "H 2.499 0.177 -2.008", "H -0.865 2.577 1.397", "H 0.360 3.533 1.557"], "intermediate 2": ["C 1.864 -2.093 -1.217", "N 0.887 -1.447 -0.277", "Si 0.644 -2.429 1.245", "Si -0.739 -0.853 -1.135", "F -1.326 -0.582 0.363", "F 0.153 0.216 -1.963", "F -0.974 -2.316 -1.771", "F -2.137 -0.235 -1.806", "O 1.725 1.282 0.422", "O -1.871 2.612 -1.596", "O -1.891 1.500 2.314", "O -0.467 2.714 0.560", "H 1.944 -1.496 -2.134", "H 2.851 -2.155 -0.740", "H 1.519 -3.102 -1.473", "H 0.377 -1.488 2.346", "H -0.479 -3.354 1.001", "H 1.904 -3.167 1.461", "H -1.867 0.575 2.015", "H 2.328 1.591 -0.274", "H 1.316 -0.549 0.028", "H 2.228 1.373 1.249", "H -2.148 1.694 -1.779", "H -2.696 3.112 -1.486", "H -1.504 1.491 3.205", "H -1.024 2.255 1.291", "H -1.008 2.668 -0.311", "H 0.391 2.184 0.462"], "held point 1": ["C -2.294 -1.109 -1.194", "N -1.746 0.020 -0.446", "Si -2.417 1.601 -0.514", "Si 1.304 0.295 -1.959", "F 1.201 1.431 -0.877", "F 0.188 0.573 -3.044", "F 2.671 0.387 -2.740", "F 1.077 -1.161 -1.411", "O 3.262 -0.205 -0.016", "O 0.522 1.784 2.368", "O 1.633 -0.499 1.982", "O 0.005 -2.385 1.351", "H -2.630 -0.771 -2.188", "H -3.157 -1.588 -0.695", "H -1.524 -1.880 -1.356", "H -2.402 2.084 -1.918", "H -3.827 1.717 -0.034", "H -1.578 2.480 0.341", "H -0.896 -2.255 1.688", "H 3.800 -0.994 -0.192", "H -1.312 -0.259 0.433", "H 3.901 0.516 0.111", "H -0.099 2.061 1.674", "H 0.011 1.821 3.193", "H 1.150 0.394 2.116", "H 2.298 -0.391 1.220", "H 0.955 -1.220 1.721", "H -0.095 -2.445 0.387"], "the products' complex": ["C 1.297 2.342 0.038", "N 0.279 1.355 0.514", "Si -0.294 1.573 2.247", "Si 0.507 -2.541 1.175", "F -0.218 -3.736 2.102", "F 0.689 -1.592 2.488", "F 1.262 -1.310 0.244", "F 1.727 -3.543 0.784", "O -1.154 -0.995 -1.946", "O 1.324 -0.653 -2.460", "O -2.027 1.355 -1.219", "O -0.844 -2.382 0.205", "H 0.875 3.353 0.103", "H 2.193 2.270 0.667", "H 1.553 2.111 -1.003", "H -0.829 2.947 2.291", "H -1.331 0.548 2.451", "H 0.899 1.401 3.093", "H -1.541 -0.092 -1.697", "H -0.183 -0.839 -2.254", "H -2.074 2.012 -1.933", "H 0.660 0.397 0.389", "H 1.702 -1.267 -3.109", "H -0.550 1.396 -0.118", "H -2.901 1.368 -0.794", "H 1.636 -0.966 -1.589", "H -1.075 -1.542 -1.089", "H -1.584 -2.970 0.419"], "saddle 3": ["C 2.610 0.865 -0.849", "N 1.469 0.801 0.125", "Si 1.956 1.669 1.661", "Si -0.282 1.299 -0.536", "F -1.847 1.514 -1.089", "F -0.027 2.866 -0.208", "F -0.867 0.555 0.794", "F 0.210 0.995 -2.052", "O -2.976 -2.086 -0.325", "O -4.065 0.179 -0.183", "O 1.329 -2.064 0.741", "O -0.638 -1.544 -1.039", "H 2.455 0.128 -1.644", "H 2.671 1.869 -1.285", "H 3.554 0.637 -0.333", "H 0.774 1.833 2.524", "H 2.974 0.804 2.292", "H 2.536 2.958 1.244", "H -3.334 0.781 -0.438", "H 1.066 -2.362 1.626", "H -2.959 -2.523 0.545", "H 0.063 -1.896 -0.434", "H 1.391 -0.199 0.397", "H -4.313 0.436 0.720", "H 2.107 -2.596 0.509", "H -3.459 -1.160 -0.217", "H -1.980 -1.897 -0.617", "H -0.416 -1.861 -1.928"], "intermediate 3": ["C -2.665 2.367 0.078", "N -1.489 1.696 -0.569", "Si -0.027 2.787 -0.538", "Si -1.143 -0.124 -0.001", "F -0.469 -0.400 -1.549", "F -1.773 0.144 1.523", "F -2.628 -0.638 -0.566", "F 0.394 0.271 0.553", "O 3.151 -1.419 0.294", "O 1.356 -2.426 1.905", "O 2.104 -1.047 -1.905", "O -0.767 -1.904 0.427", "H -2.431 2.589 1.125", "H -2.899 3.300 -0.453", "H -3.533 1.699 0.037", "H -0.477 4.048 -1.169", "H 1.052 2.174 -1.329", "H 0.323 3.021 0.874", "H 1.352 -1.985 2.772", "H 2.685 -1.286 -0.678", "H -1.738 1.582 -1.560", "H 3.911 -2.022 0.203", "H 2.490 -1.844 0.936", "H 1.465 -3.374 2.094", "H 2.110 -1.850 -2.451", "H -1.519 -2.453 0.703", "H 0.010 -2.102 1.033", "H 1.155 -0.805 -1.790"], "held point 2": ["C -0.340 -1.783 0.995", "N 0.083 -2.157 -0.353", "Si -1.017 -2.334 -1.663", "Si 2.069 0.372 -1.505", "F 2.538 -1.005 -2.248", "F 0.873 0.580 -2.631", "F 2.972 -0.032 -0.174", "F 3.017 1.579 -2.012", "O 0.918 1.031 -0.359", "O -1.578 1.675 1.971", "O -1.595 1.666 -0.604", "O 0.950 1.254 2.244", "H -1.051 -0.944 0.946", "H -0.832 -2.607 1.546", "H 0.524 -1.449 1.590", "H -0.233 -2.617 -2.889", "H -1.794 -1.076 -1.814", "H -2.023 -3.428 -1.496", "H -1.822 2.497 -1.056", "H 1.176 0.459 2.757", "H 1.061 1.070 0.637", "H 0.897 -2.770 -0.356", "H -1.677 1.709 0.951", "H -0.582 1.536 2.173", "H -2.135 0.972 -1.021", "H -0.030 1.289 -0.586", "H 1.483 1.978 2.616", "H -1.853 2.535 2.340"]}, "notes_on_the_results": {"doubts": ["The highest point of the climb is held point 1, and no saddle, so the barrier is only a rough one."]}, "run_times": ["search by a learned potential (OrbMol-v2) plus a model of solvation (28 atoms): 766 s on 32 vCPUs (AMD EPYC).", "convergence of saddles, with the descents to their ends, by B3LYP-D4 in C-PCM water, in PySCF, 6 runs (28 atoms): 444 to 975 s each on 8 vCPUs (AMD EPYC, Intel Xeon).", "relaxation of the lowest candidates by B3LYP-D4 in C-PCM water, in PySCF, 5 runs (28 atoms): 391 to 807 s each on 8 vCPUs (AMD EPYC, Intel Xeon).", "vibrations by B3LYP-D4 in C-PCM water, in PySCF, 12 runs (13 to 28 atoms): 160 to 1,050 s each on 16 vCPUs (AMD EPYC, Intel Xeon).", "def2-TZVPD single points in PySCF, in four functionals in SMD water, and in ωB97M-V also in C-PCM and a vacuum, 17 runs (2 to 28 atoms): 11 to 1,395 s each on 4 vCPUs (AMD EPYC, Intel Xeon).", "search by a learned potential (OrbMol-v2) plus a model of solvation, 5 runs (13 to 28 atoms): 49 to 1,127 s each on 16 vCPUs (AMD EPYC, Intel Xeon).", "relaxed scan of a bond by B3LYP-D4 in C-PCM water, in PySCF (28 atoms): 997 s on 8 vCPUs (Intel Xeon).", "relaxation of the lowest candidates by B3LYP-D4 in C-PCM water, in PySCF, 9 runs (2 to 15 atoms): 12 to 237 s each on 4 vCPUs (AMD EPYC, Intel Xeon).", "vibrations by B3LYP-D4 in C-PCM water, in PySCF, 4 runs (2 to 15 atoms): 7 to 311 s each on 4 vCPUs (AMD EPYC).", "search by a learned potential (OrbMol-v2) plus a model of solvation, 3 runs (2 to 10 atoms): 11 to 29 s each on 4 vCPUs (AMD EPYC, Intel Xeon)."]}